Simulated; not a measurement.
{"series": "Groups on a site of S, in monolayer MoS₂ under 4% biaxial tension", "what_changes": "what is put in", "about": "These values are gathered from the members' own records, and the series may have further members that aren't given here. A pair of members is compared in the methods that have both. The methods disagree on it if two put it in opposite orders, each by more than any stated margin, and it's otherwise too close to tell if one is within that margin. Signs are counted likewise. A percentage is null where the mean size is within the margin. Agreement between methods doesn't show that they're right.", "quantities": [{"quantity": "the neutral defect's formation energy, with every element from its own phase, in eV", "methods_and_checks": ["Plane-wave DFT, of single defects or pairs in free-standing monolayers, in cells of 72 to 252 sites at Γ, with no spin–orbit coupling. Each charge's lowest shape and spin was searched for, and charged cells are corrected to a lone defect. HSE06, r²SCAN+rVV10 and rev-vdW-DF2 are relaxed on their own lattices. The screened hybrid, whose exact exchange follows the sheet's screening, is a single point on HSE06's structure. X_Y is X on a site of Y, v a vacancy, ad an adatom and i an interstitial. The levels missed their lab check, by about 15% of the gap against 12 that were measured on substrates, and ordered those no better than chance. HSE06's type of doping was right in 24 of 26 cases. No formation energy was checked against a measurement."], "members": [{"member": "CH_S", "note": "A carrier spreads over the cell, so this value depends on the cell's size. In r²SCAN+rVV10 it moves by +0.06 eV from Γ to the zone's boundary.", "HSE06": 2.89, "r²SCAN+rVV10": 2.69, "rev-vdW-DF2": 2.66}, {"member": "NH_S", "HSE06": 0.65, "r²SCAN+rVV10": 0.45, "rev-vdW-DF2": 0.47}, {"member": "OH_S", "note": "A carrier spreads over the cell, so this value depends on the cell's size. In r²SCAN+rVV10 it moves by +0.19 eV from Γ to the zone's boundary.", "HSE06": -0.28, "r²SCAN+rVV10": -0.58, "rev-vdW-DF2": -0.45}, {"member": "O₂_S", "HSE06": -0.91, "r²SCAN+rVV10": -1.45, "rev-vdW-DF2": -1.54}], "agreement": {"margin": 0.1, "all methods": {"on_each_member's_sign": {"agree": 4, "disagree": 0}, "on_each_pair's_order": {"agree": 6, "disagree": 0}}, "r²SCAN+rVV10 against HSE06": {"on_each_member's_sign": {"agree": 4, "disagree": 0}, "on_each_pair's_order": {"agree": 6, "disagree": 0}, "mean_difference": -0.31, "mean_absolute_difference_as_percent_of_the_mean_size": 26.2, "mean_absolute_difference_in_changes_between_members_as_percent_of_their_mean_size": 9.1}, "rev-vdW-DF2 against HSE06": {"on_each_member's_sign": {"agree": 4, "disagree": 0}, "on_each_pair's_order": {"agree": 6, "disagree": 0}, "mean_difference": -0.302, "mean_absolute_difference_as_percent_of_the_mean_size": 25.6, "mean_absolute_difference_in_changes_between_members_as_percent_of_their_mean_size": 11.6}}}]}